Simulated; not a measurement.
{"formula": "Sc3MgRu4", "space_group": "R-3m", "property": "Mössbauer parameters", "of": {"nucleus": "99Ru"}, "method": {"name": "r²SCAN", "program": "dft", "known_error": "In our tests its isomer shifts missed 11 measured ones by 0.06 mm/s on average, of a range of 1.9."}, "notes": ["The parameters are for atoms at rest. Velocities are for the γ ray of 89.4 keV. The coupling is eQVzz, for the excited level's tabulated quadrupole moment Q of +231 mb (Stone, IAEA, INDC(NDS)-0833, 2021). A site's number counts its element's sites in the structure's order.", "The isomer shift is against Ru metal, from the density at the nucleus by a straight line that is fitted to the measured shifts of 11 sites. Four of those are complex ions, which we calculated in salts of our own choice. We haven't compared this nucleus's calculated couplings with measured ones."], "values": {"sites": {"Ru1": {"isomer_shift_mm_per_s": -0.24, "quadrupole_coupling_mm_per_s": 0.26, "Vzz_1e21_V_per_m2": 3.39, "asymmetry": 0, "Vzz_axis": "along c (towards a neighbouring Sc)"}, "Ru2": {"isomer_shift_mm_per_s": -0.16, "quadrupole_coupling_mm_per_s": -0.21, "Vzz_1e21_V_per_m2": -2.68, "asymmetry": 0, "Vzz_axis": "along c (along its bonds to Mg and Sc)"}}, "mean_isomer_shift_mm_per_s": -0.2}, "structure": {"cell": {"a": 4.49, "c": 21.923}, "sites": [["Sc", "3a", 0, 0, 0], ["Sc", "6c", 0, 0, 0.2479], ["Mg", "3b", 0, 0, 0.5], ["Ru", "6c", 0, 0, 0.125], ["Ru", "6c", 0, 0, 0.375]], "relaxed_in": "r²SCAN", "starting_structure": "a calculated one from the Alexandria database"}, "ground_state": {"method": "r²SCAN", "program": "dft", "energy_above_hull_meV_per_atom": 88, "magnetic_order": "none"}, "notes_on_the_results": {"notes": ["By Löwdin's projections, Ru1's d orbitals hold 7.74 electrons, and dxy + dx²−y² − (dxz + dyz)/2 − dz² is +0.04, with z along the axis of Vzz; Ru2's d orbitals hold 7.64 electrons, and dxy + dx²−y² − (dxz + dyz)/2 − dz² is −0.04, with z along the axis of Vzz. These counts move charge from anions to cations, so they compare only between sites with like neighbours, and to about 0.03 electron. A positive imbalance makes Vzz more positive, but uneven p orbitals, which aren't counted, often outweigh it."]}, "run_times": {"this_property": ["r²SCAN single point with electric field gradients (8 atoms, 2,916 k-points): 25 s on 16 vCPUs (Intel Xeon).", "r²SCAN single point with electric field gradients (8 atoms, 1,372 k-points): 33 s on 4 vCPUs (Intel Xeon).", "r²SCAN single point (8 atoms, 864 k-points): 32 s on 4 vCPUs (Intel Xeon).", "Together these used 11 vCPU-minutes."]}}